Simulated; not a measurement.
{"fragment": "(CH3)2NNH2", "formula": "C2H8N2", "covered_by": "CO*, 8 in the cell, or 7.8 a nm²", "face": "Ir(111)", "about": "Part of a network of reactions for the thermal atomic layer deposition of Ir on itself. The slab was cut from the crystal at rev-vdW-DF2's lattice (a = 3.859 Å), and is 11.1 Å thick, with its lowest 67% of atoms held. In rev-vdW-DF2's tests of this slab with Cl, CO and an adatom, a finer k-mesh than the energies' moved an energy of adsorption by up to 0.02 eV (1.0%), a wider cell (where the site was the same) by 0.05 eV (2.3%), and more held layers by 0.06 eV (2.9%), where the percentages are of those energies' mean size.", "method": "Plane-wave PAW DFT in our DFT code. rev-vdW-DF2 made the structures and vibrations, from starts that learned potentials proposed, and r²SCAN+rVV10, optB88-vdW and RPBE are single points on those structures. optB88-vdW is close kin to rev-vdW-DF2, so their agreement shows little. RPBE has no dispersion, so it binds large fragments too weakly, to the slab and to each other. A star marks what is adsorbed. Energies are electronic, with no zero-point energy unless they say so. PET-MAD ran with D3 dispersion. The slab is Ir96, with its lowest 64 atoms held, in a cell of 1.03 nm² by 27.5 Å, with a dipole correction. Its k-mesh is 2×2 shifted for structures and 3×3 shifted for energies, which are extrapolated from a Gaussian smearing of 0.2 eV. Each energy had a search for lower electronic states. rev-vdW-DF2's also tested for a magnet, and the other methods have spin only where it found one. In a bond or a structure the slab's atoms are marked (s) and the layer's (l), and z is from the slab's highest atom under the layer alone. Atoms count as bonded within 1.22 times the sum of their covalent radii plus 0.1 Å, and hollows of different stacking aren't told apart. Wavenumbers are with the slab held still, so by the reduced mass the stretch of a bond to one of its atoms is too low, by up to about half where that atom is much the lighter. The layer is held still too, so the stretch of a heavy atom's bond to one of its light atoms can be several times too low. The layer's copies are spectators, and whatever the equation names is added to them. Every structure has that same count, which stay whole on the slab but are arranged anew, and its energy is taken against the layer alone, as its own search arranged it, which needn't be the lowest way. What is added can squeeze the spectators into the rest of a small cell, which can cost more than on a wide face at this coverage. Only a metal atom that is added, bare or in a complex, may bond to spectators, and not if one of its ligands is their like. Any other bond to one counts as another species, and so as another step. Whether such a layer would form, or last at a process's temperature, isn't tested here.", "the_layer_alone_in_rev-vdW-DF2": {"copies_by_their_bonds": {"C to 1 Ir": 8}}, "known_errors": ["Against 9 binding energies of H, O and small molecules on Ru, Rh and Ir, derived from measurements, the mean absolute error was 0.33 eV (29% of the mean size) in rev-vdW-DF2, 0.49 (43%) in r²SCAN+rVV10, 0.33 (29%) in optB88-vdW and 0.29 (25%) in RPBE. In rev-vdW-DF2, all of them were too strong. RPBE's error is mostly that of NH₃ and two alkanes, which it binds too weakly or not at all. In rev-vdW-DF2, 7 differences between them of over 0.2 eV (0.61 on average) were 25% off, and 100% had the right sign. So rev-vdW-DF2 missed our pass mark (0.2 eV and 25%, with differences under 50% off and 85% right in sign). Trends between faces are barely tested. No measured case had a halogen, a precursor or a large ligand, or was on Mo or a compound.", "That check is of clean faces. Among spectators only two values were checked, water's binding among O on Ru and CO's barrier to burning among O on Rh (with 0.44 of a layer, against the measured 0.5), and the mean absolute error was 0.18 eV (20% of the mean size) in rev-vdW-DF2, 0.33 (37%) in r²SCAN+rVV10, 0.18 (21%) in optB88-vdW and 0.27 (30%) in RPBE. These are too few for a pass.", "A lower arrangement may exist. A fragment that is no step's reactant has seldom had such a start.", "Of 161 random states and tops on covered faces, a search twice as long from another seed found one lower by over 0.1 eV for 29 (18%), by 1.12 eV at most, and only a higher one for 25. It found one for 1 of the 2 that had none.", "In 14 random cases with no spin in the narrower cells, VASP's r²SCAN+rVV10 gave the saddles' heights over their two ends within 0.008 eV of this program's on average (1.0% of their mean size), and 0.04 eV at worst."], "search": "The learned potential PET-MAD relaxed 72 starts, and then 32 changes to the lowest. Another learned potential relaxed the lowest again. DFT relaxed 5 of the proposed structures.", "reaction": "(CH3)2NNH2(g) → (CH3)2NNH2*", "its_energy_eV": {"covered": {"rev-vdW-DF2": -1.21, "r²SCAN+rVV10": -1.57, "optB88-vdW": -1.15, "RPBE": 1.03, "range": "2.60 eV, 210% of their mean size (0.42 eV without RPBE)", "signs": "differ, but only by RPBE's"}, "clean": {"rev-vdW-DF2": -1.85, "r²SCAN+rVV10": -2.19, "optB88-vdW": -1.83, "RPBE": -0.47}}, "rise_from_the_clean_face_eV": {"rev-vdW-DF2": 0.63, "r²SCAN+rVV10": 0.62, "optB88-vdW": 0.68, "RPBE": 1.5, "range": "0.88 eV, 103% of their mean size (0.06 eV without RPBE)", "signs": "agree"}, "in_rev-vdW-DF2": {"bonded": "N to 1 Ir (×2)", "bonded_on_the_clean_face": "N to 1 Ir (×2)", "bonds_to_the_slab_Å": {"N5–Ir(s)": [2.35], "N10–Ir(s)": [2.14]}, "own_bonds_Å": {"C1–N5": 1.48, "N5–C6": 1.48, "N5–N10": 1.49}, "bader_charge_e": 0.4, "bader_charges_e": {"C1": 0.28, "N5": -0.63, "C6": 0.27, "N10": -0.69}, "work_function_eV": {"the_layer_alone": 6.23, "with_it": 5.22}, "wavenumbers_cm-1": "106 147 191 210 231 254 305 370 437 471 564 711 758 900 968 1066 1107 1142 1185 1243 1328 1375 1399 1405 1421 1430 1447 1579 2897 2940 2965 3067 3083 3123 3129 3304", "to_the_nearest_spectators_Å": ["H11–O(l) 1.91", "H12–O(l) 2.11", "H8–O(l) 2.17"], "structure_Å": "C1 0.00 0.00 2.79; H2 0.45 0.81 2.19; H3 0.71 -0.83 2.85; H4 -0.24 0.37 3.80; N5 -1.23 -0.47 2.11; C6 -1.94 -1.42 2.98; H7 -2.24 -0.92 3.92; H8 -1.28 -2.26 3.22; H9 -2.83 -1.79 2.46; N10 -2.11 0.71 1.91; H11 -3.06 0.45 2.23; H12 -1.78 1.47 2.54; Ir(s) -0.88 -1.10 -0.13; Ir(s) -2.20 1.22 -0.17; O(l) -4.83 -0.26 2.34; O(l) -1.25 3.47 2.95; O(l) 0.48 -3.51 2.98"}, "run_times": ["a search for a fragment's layers with the learned potential PET-MAD (136 atoms): 3,047 s on 16 vCPUs (AMD EPYC).", "anneals by molecular dynamics, and relaxations with a learned potential, and not DFT (112 atoms): 83 s on one shared H100.", "relaxations with a learned potential, and not DFT, 2 runs (112 to 124 atoms): 1 to 2 s each on one shared H100.", "rev-vdW-DF2 relaxation of a slab in our DFT code, 10 runs (112 to 124 atoms): 79 to 238 s each on 16 vCPUs (AMD EPYC, Intel Xeon).", "rev-vdW-DF2 single point on a slab in our DFT code, with a search for lower electronic states, 3 runs (112 to 124 atoms): 47 to 682 s each on 16 vCPUs (AMD EPYC, Intel Xeon).", "a search for a fragment's poses with the learned potential PET-MAD (108 atoms): 702 s on 16 vCPUs (AMD EPYC).", "a search for a fragment's poses among spectators with the learned potential PET-MAD (124 atoms): 386 s on 16 vCPUs (AMD EPYC).", "r²SCAN+rVV10 single point on a slab in our DFT code, with a search for lower electronic states, 2 runs (112 to 124 atoms): 296 to 358 s each on 16 vCPUs (AMD EPYC).", "optB88-vdW single point on a slab in our DFT code, with a search for lower electronic states, 2 runs (112 to 124 atoms): 72 to 87 s each on 16 vCPUs (AMD EPYC).", "RPBE single point on a slab in our DFT code, with a search for lower electronic states, 2 runs (112 to 124 atoms): 49 to 108 s each on 16 vCPUs (AMD EPYC, Intel Xeon).", "rev-vdW-DF2 force constants of an adsorbate by finite differences in our DFT code, 2 runs (124 atoms): 849 to 1,224 s each on 16 vCPUs (AMD EPYC, Intel Xeon)."]}